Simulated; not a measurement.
{"formula": "CuAl5S8", "space_group": "F-43m", "property": "elastic stiffness", "method": {"name": "r²SCAN, from the stresses under strains of about 1% with the atoms relaxed, at 0 K", "program": "dft", "known_error": "In our tests of r²SCAN on semiconductors and insulators without moments, the bulk modulus was typically 6% from the measured one (167 crystals), and the shear modulus 4%, mostly too high (57)."}, "notes": ["The constants are the independent ones, in Voigt's notation.", "The first three moduli are a polycrystal's, as Hill's means of Reuss's and Voigt's bounds, and they give the sound speeds and the Debye temperature. The hydrostatic bulk modulus is a single crystal's, in the limit of zero pressure. The minimum conductivity is Cahill's estimate of what vibrations alone would carry in the same solid fully disordered, at high temperature, and isn't the crystal's.", "An elastically stable crystal can still have unstable vibrations.", "The remaining notes are on the crystal's structure and ground state.", "r²SCAN puts Cu's and Ag's filled d levels too high, so such a compound's gap is typically 0.6 to 1.1 eV too narrow, and can close."], "structure": {"cell": {"a": 9.956}, "sites": [["Cu", "4a", 0, 0, 0], ["Al", "4c", 0.25, 0.25, 0.25], ["Al", "16e", 0.6317, 0.6317, 0.6317], ["S", "16e", 0.3832, 0.3832, 0.3832], ["S", "16e", 0.8683, 0.8683, 0.8683]], "relaxed_in": "r²SCAN", "starting_structure": "a calculated one from the Materials Project"}, "values": {"bulk_modulus_GPa": 97.7, "shear_modulus_GPa": 50.6, "young_modulus_GPa": 130, "poisson_ratio": 0.28, "elastically_stable": true, "elastic_constants_GPa": {"C11": 138, "C12": 77.8, "C44": 72.1}, "density_g_per_cm3": 3.06, "hydrostatic_bulk_modulus_GPa": 97.7, "bulk_modulus_bounds_GPa": [97.7, 97.7], "shear_modulus_bounds_GPa": [46.1, 55.2], "universal_anisotropy_index": 0.99, "bulk_over_shear_modulus": 1.93, "young_moduli_along_x_y_z_GPa": [81.4, 81.4, 81.4], "linear_compressibilities_along_x_y_z_per_TPa": [3.41, 3.41, 3.41], "longitudinal_sound_speed_km_per_s": 7.35, "transverse_sound_speed_km_per_s": 4.07, "mean_sound_speed_km_per_s": 4.53, "debye_temperature_K": 518, "minimum_lattice_thermal_conductivity_W_per_m_K": 1.3}, "measured": ["Measured on Cu0.5Al2.5S4 (alloy, spinel, Fd-3m): density 3.06 g/cm³ (X-ray density)."], "ground_state": {"method": "r²SCAN", "program": "dft", "energy_above_hull_meV_per_atom": 0, "magnetic_order": "none"}, "run_times": {"this_property": ["r²SCAN relaxation in a fixed cell for the elastic constants (14 atoms, 4×4×4 k-mesh, 4 steps): 13 s on 16 vCPUs (AMD EPYC).", "r²SCAN relaxation in a fixed cell for the elastic constants, 2 runs (14 atoms, 4×4×4 k-mesh): 12 s (1 step) and 34 s (4 steps) on 4 vCPUs (AMD EPYC).", "Together these used 6.5 vCPU-minutes."]}}